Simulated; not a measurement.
{"formula": "La2Mg4CoIr", "space_group": "Amm2", "property": "relaxed structure and formation energy", "method": {"name": "r²SCAN", "program": "dft", "known_error": "On magnetic metals in our tests, it missed measured formation enthalpies by 0.08 eV per atom and volumes by 2% on average. Its competing phases and elements may have used any of our builds. Put on one zero, their energies agreed within 0.13 meV per atom in nine of ten, but about one magnetic run in fifty ended in another state."}, "notes": ["A learned potential took the relaxation's first steps, and DFT finished it. No distortion of lower symmetry was looked for, except any that an order of spins or orbitals brings, so the crystal may be unstable against one.", "The values with spin–orbit coupling rest on a further run, with no atom moved and the spins started along c. All the others leave it out.", "The hull is built from a list of measured and predicted phases of these elements, in the same method. Most of those were relaxed by a learned potential and then loosely by DFT, which in a few left the potential's cell as it was.", "In our tests the cohesive energies of 22 transition metals missed by 0.4 eV per atom on average, and a compound carries its elements' errors in proportion.", "The states at the Fermi level are averaged over about 0.1 eV.", "A label such as La1 counts that element's sites, in the structure's order.", "Our list of phases has no other structure of this formula, so none was compared.", "r²SCAN puts the magnetic metals Cr, Fe and Co too low in energy beside many of their compounds, so one that has been made can seem unstable, most of all where that element is among its competing phases. In our tests, the formation energies of CoSb, Co₂P, Zr₂Co, HfCo₂, FeGe, FeSi and Cr₃Si lay about 0.1 to 0.2 eV per atom above measured ones, but those of Pt's alloys with Cr or Fe (CrPt₃, FePt, FePt₃ and Fe₃Pt) lay about as far below.", "r²SCAN can give a metal moments that are too large, or that the real one lacks, and can choose the wrong order."], "caution": "Some of these results are doubtful; see the notes after them.", "structure": {"cell": {"a": 8.594, "b": 4.158, "c": 10.333}, "sites": [["La", "2a", 0, 0, 0], ["La", "2b", 0.5, 0, 0.1219], ["Mg", "4c", 0.1978, 0, 0.7161], ["Mg", "4c", 0.3075, 0, 0.4012], ["Co", "2a", 0, 0, 0.2847], ["Ir", "2b", 0.5, 0, 0.8302]], "relaxed_in": "r²SCAN", "before_relaxation": {"source": "a calculated one from the Open Quantum Materials Database", "space_group": "Amm2", "cell": {"a": 8.443, "b": 4.191, "c": 10.227}, "sites": [["La", "2a", 0, 0, 0], ["La", "2b", 0.5, 0, 0.1254], ["Mg", "4c", 0.1919, 0, 0.7175], ["Mg", "4c", 0.3029, 0, 0.4058], ["Co", "2a", 0, 0, 0.2885], ["Ir", "2b", 0.5, 0, 0.8345]]}}, "values": {"formation_energy_eV_per_atom": -0.255, "energy_above_hull_meV_per_atom": 67, "cohesive_energy_eV_per_atom": 3.57, "band_gap_eV": 0.0, "states_at_fermi_level_per_eV_per_atom": 0.53, "unenhanced_sommerfeld_coefficient_mJ_per_K2_per_mol_of_atoms": 1.26, "density_g_per_cm3": 5.63, "volume_Å3_per_atom": 23.08, "magnetic_order": "antiferromagnetic", "kind_of_order_is_decided_in_this_method": false, "net_moment_μB_per_formula_unit": 0.0, "formation_energy_with_spin_orbit_eV_per_atom": -0.248, "band_gap_with_spin_orbit_eV": 0.0, "states_at_fermi_level_with_spin_orbit_per_eV_per_atom": 0.55, "dimensions_of_bonding": 3, "is_polar": true, "nearest_neighbours_Å": {"Mg–Ir": 2.76, "Mg–Co": 2.78, "La–Co": 2.94, "La–Ir": 2.99}, "neighbours": {"La1": "3 Co (1 at 2.94 and 2 at 3.04 Å) and 10 Mg (2 at 3.39, 4 at 3.49 and 4 at 3.51 Å)", "La2": "3 Ir (2 at 2.99 and 1 at 3.01 Å) and 10 Mg (2 at 3.33, 4 at 3.47 and 4 at 3.50 Å)", "Mg1": "2 Co at 2.78 Å, 1 Ir at 2.85 Å, 4 Mg (2 at 2.98, 1 at 3.39 and 1 at 3.40 Å) and 5 La (1 at 3.39, 2 at 3.47 and 2 at 3.49 Å)", "Mg2": "2 Ir at 2.76 Å, 1 Co at 2.90 Å, 4 Mg (2 at 2.98, 1 at 3.31 and 1 at 3.39 Å) and 5 La (1 at 3.33, 2 at 3.50 and 2 at 3.51 Å)", "Co": "6 Mg (4 at 2.78 and 2 at 2.90 Å) and 3 La (1 at 2.94 and 2 at 3.04 Å)", "Ir": "6 Mg (4 at 2.76 and 2 at 2.85 Å) and 3 La (2 at 2.99 and 1 at 3.01 Å)"}, "lowest_mixture_of_other_formulas": [{"formula": "LaMg3", "space_group": "Fm-3m", "share_of_atoms": 0.5, "formation_energy_eV_per_atom": -0.152, "structure_is_from": "the Materials Project"}, {"formula": "LaMgIr", "space_group": "Pnma", "share_of_atoms": 0.375, "formation_energy_eV_per_atom": -0.656, "structure_is_by_analogy": true}, {"formula": "Co", "share_of_atoms": 0.125}], "energy_above_that_mixture_meV_per_atom": 67}, "notes_on_the_results": {"notes": ["The formation energy is relative to double hcp La, hcp Mg, ferromagnetic fcc Co (lower in r²SCAN than its usual form) and fcc Ir.", "The magnetic order is undecided, since the lowest states are too close to rank with confidence."]}, "run_times": {"relaxation_and_ground_state": ["The learned potential PET-OMat, first guess at the structure, which DFT may not use (8 atoms): 10 s on 4 vCPUs (Intel Xeon).", "r²SCAN single point, 5 runs (8 atoms): from 16 s (240 k-points, light settings) to 36 s (320 k-points, spin-polarised, light settings) on 4 vCPUs (AMD EPYC), summing to 2.3 min.", "r²SCAN single point, 10 runs (spin-polarised): from 20 s (16 atoms, 160 k-points, light settings) to 68 s (32 atoms, 60 k-points, light settings) on 16 vCPUs (AMD EPYC), summing to 6.7 min.", "r²SCAN relaxation, 2 runs (spin-polarised): 29 s (8 atoms, 240 k-points, 6 steps) and 1.7 min (16 atoms, 288 k-points, 5 steps) on 16 vCPUs (AMD EPYC).", "r²SCAN single point with band energies (16 atoms, 288 k-points, bands at 130 k-points, spin-polarised): 1.8 min on 16 vCPUs (AMD EPYC).", "r²SCAN single point with density of states (16 atoms, 54 k-points, 432-point k-mesh for the density of states, spin-polarised): 50 s on 16 vCPUs (AMD EPYC).", "r²SCAN+SOC single point with density of states (16 atoms, 54 k-points, 432-point k-mesh for the density of states): 1.7 min on 16 vCPUs (AMD EPYC).", "Together these used 3.7 vCPU-hours."]}}